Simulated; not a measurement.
{"formula": "Y2HfO5", "space_group": "Pnma", "property": "elastic stiffness", "method": {"name": "r²SCAN, from the stresses under strains of about 1% with the atoms relaxed, at 0 K", "program": "dft", "known_error": "In our tests of r²SCAN on semiconductors and insulators without moments, the bulk modulus was typically 6% from the measured one (167 crystals), and the shear modulus 4%, mostly too high (57)."}, "notes": ["The constants are the independent ones, in Voigt's notation, with x along a and y in the plane of a and b.", "The first three moduli are a polycrystal's, as Hill's means of Reuss's and Voigt's bounds, and they give the sound speeds and the Debye temperature. The hydrostatic bulk modulus is a single crystal's, in the limit of zero pressure. The minimum conductivity is Cahill's estimate of what vibrations alone would carry in the same solid fully disordered, at high temperature, and isn't the crystal's.", "An elastically stable crystal can still have unstable vibrations.", "The values leave out spin–orbit coupling.", "The remaining notes are on the crystal's structure and ground state.", "The gap in r²SCAN is typically 20 to 30% too narrow, by our tests."], "caution": "The crystal's structure or ground state is in some doubt; see the notes after the results.", "structure": {"cell": {"a": 7.484, "b": 3.73, "c": 15.696}, "sites": [["Y", "4c", 0.0967, 0.25, 0.0887], ["Y", "4c", 0.1374, 0.25, 0.7406], ["Hf", "4c", 0.1266, 0.25, 0.4285], ["O", "4c", 0.3033, 0.25, 0.3309], ["O", "4c", 0.3591, 0.25, 0.5041], ["O", "4c", 0.4077, 0.25, 0.1545], ["O", "4c", 0.3986, 0.25, 0.6795], ["O", "4c", 0.4051, 0.25, 0.9688]], "relaxed_in": "r²SCAN", "starting_structure": "a calculated one from the Materials Project"}, "values": {"bulk_modulus_GPa": 160, "shear_modulus_GPa": 75.2, "young_modulus_GPa": 195, "poisson_ratio": 0.3, "elastically_stable": true, "elastic_constants_GPa": {"C11": 246, "C12": 119, "C13": 94.9, "C22": 253, "C23": 130, "C33": 258, "C44": 87.0, "C55": 70.0, "C66": 85.6}, "density_g_per_cm3": 6.61, "hydrostatic_bulk_modulus_GPa": 160, "bulk_modulus_bounds_GPa": [160, 160], "shear_modulus_bounds_GPa": [74.4, 76.1], "universal_anisotropy_index": 0.12, "bulk_over_shear_modulus": 2.13, "young_moduli_along_x_y_z_GPa": [184, 164, 186], "linear_compressibilities_along_x_y_z_per_TPa": [2.41, 1.74, 2.12], "longitudinal_sound_speed_km_per_s": 6.27, "transverse_sound_speed_km_per_s": 3.37, "mean_sound_speed_km_per_s": 3.77, "debye_temperature_K": 469, "minimum_lattice_thermal_conductivity_W_per_m_K": 1.3}, "ground_state": {"method": "r²SCAN", "program": "dft", "energy_above_hull_meV_per_atom": 33, "magnetic_order": "none"}, "notes_on_the_results": {"notes": ["The remaining notes are on the crystal's structure and ground state.", "Learned potentials relaxed some other structures of this formula and put them higher, and DFT didn't calculate them, so one may still be lower."]}, "run_times": {"this_property": ["r²SCAN relaxation in a fixed cell for the elastic constants, 7 runs (32 atoms, 40 k-points): from 19 s (4 steps) to 56 s (7 steps) on 16 vCPUs (AMD EPYC), summing to 4.4 min."]}}